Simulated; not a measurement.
{"formula": "AlSe", "space_group": "C2/m", "property": "effective masses", "method": {"name": "r²SCAN+rVV10 without spin–orbit coupling or phonons, as the bare bands' conductivity masses, averaged over each edge's carriers at 300 K", "program": "The DFT code and BoltzTraP2 26.3.1", "known_error": "In our tests against HSE06 with spin–orbit coupling, r²SCAN's mean masses were 8% off for the electrons of 12 semiconductors and 13% off for the holes of nine, which were mostly too light."}, "notes": ["A carrier's mass is the harmonic mean over directions.", "The distance to the next band is the least at one k-point, among the states within 0.1 eV of the edge.", "Coordinates of k are in the reciprocal axes of the conventional cell.", "The remaining notes are on the crystal's structure and ground state.", "The gap in r²SCAN+rVV10 is typically 20 to 30% too narrow, by our tests."], "caution": "The crystal's structure or ground state is in some doubt; see the notes after the results.", "values": {"electron_mass_mₑ": 0.96, "electron_masses_by_direction_mₑ": {"along b": 0.8, "at 24° from [101]": 0.81, "at 6° from [10−1]": 1.6}, "electron_mass_within_layers_mₑ": 0.8, "electron_density_of_states_mass_mₑ": 2.1, "effective_density_of_conduction_states_at_300_K_per_cm3": 7.4e+19, "conduction_bottom_at": "near k = (0.07, 0.4, −0.48)", "distance_to_the_next_conduction_band_eV": 0.03, "hole_mass_mₑ": 1.2, "hole_masses_by_direction_mₑ": {"along a": 0.55, "along b": 1.5, "normal to the ab plane": 30}, "hole_mass_within_layers_mₑ": 1.7, "hole_density_of_states_mass_mₑ": 2.0, "effective_density_of_valence_states_at_300_K_per_cm3": 7.2e+19, "valence_top_at": "zone-boundary point k = (1, 0, −0.5)", "distance_to_the_next_valence_band_eV": 0.4}, "structure": {"cell": {"a": 16.865, "b": 3.759, "c": 9.94, "beta": 106.15}, "sites": [["Al", "4i", 0.0703, 0, 0.0925], ["Al", "4i", 0.2467, 0, 0.6993], ["Al", "4i", 0.3567, 0, 0.5701], ["Se", "4i", 0.0515, 0, 0.3307], ["Se", "4i", 0.3485, 0, 0.3206], ["Se", "4i", 0.3411, 0, 0.9363]], "relaxed_in": "r²SCAN+rVV10", "starting_structure": "a calculated one from the Alexandria database"}, "ground_state": {"method": "r²SCAN+rVV10", "program": "dft", "energy_above_hull_meV_per_atom": 33, "magnetic_order": "none"}, "notes_on_the_results": {"notes": ["The remaining notes are on the crystal's structure and ground state.", "Another structure of this formula, one built by analogy with a form of GaSe, in space group R3m, lies 21 meV per atom below the crystal."]}, "run_times": {"this_property": ["r²SCAN+rVV10 single point with band energies, 6 runs (12 atoms, 36 k-points): from 6 s (bands at 60 k-points) to 18 s (bands at 320 k-points) on 16 vCPUs (AMD EPYC), summing to 72 s.", "r²SCAN+rVV10 single point with band energies (12 atoms, 36 k-points, bands at 1 k-point): 9 s on 4 vCPUs (AMD EPYC).", "BoltzTraP2, band interpolation and Boltzmann transport (12 atoms, 5 bands, 600 irreducible k-points): 27 s on 4 vCPUs (AMD EPYC).", "Together these used 22 vCPU-minutes."]}}